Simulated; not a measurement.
{"formula": "Cu2SnS3", "space_group": "Cc", "property": "relaxed structure and ground state", "method": {"name": "BLYP", "program": "dft", "in_general": "The crystal is relaxed with density functional theory in a plane-wave PAW code, using BLYP, a GGA functional, with spin. DFT starts from a learned potential's guess (PET-MAD or PET-OMat) where that lies near the starting structure, and from the starting structure too where the guess goes far. A few collinear magnetic orders are tried wherever a moment survives, and the relaxation keeps the starting symmetry unless such an order lowers it. All this is at 0 K, for perfectly ordered crystals, without zero-point energy, spin–orbit coupling, a Hubbard U or long-range dispersion forces."}, "values": {"volume_Å3_per_atom": 22.1, "density_g_per_cm3": 4.28, "formation_energy_eV_per_atom": -0.356, "band_gap_eV": 0.0, "magnetic_order": "none"}, "structure": {"cell": {"a": 6.865, "b": 11.895, "c": 6.898, "beta": 109.71}, "sites": [["Cu", "4a", 0, 0.0814, 0], ["Cu", "4a", 0.0116, 0.2446, 0.4981], ["Sn", "4a", 0.019, 0.408, 0.0136], ["S", "4a", 0.3712, 0.0921, 0.1145], ["S", "4a", 0.3769, 0.2603, 0.6343], ["S", "4a", 0.4053, 0.416, 0.1347]], "relaxed_in": "BLYP", "starting_structure": "a measured one from the Crystallography Open Database", "before_relaxation": {"space_group": "Cc", "cell": {"a": 6.656, "b": 11.525, "c": 6.658, "beta": 109.51}, "sites": [["Cu", "4a", 0, 0.0832, 0], ["Cu", "4a", 0.0045, 0.2475, 0.4996], ["Sn", "4a", 0.007, 0.4147, 0.0023], ["S", "4a", 0.3563, 0.0905, 0.0967], ["S", "4a", 0.3751, 0.2679, 0.6327], ["S", "4a", 0.4043, 0.4104, 0.1094]]}}, "measured": ["Measured at an unlisted temperature: a = 6.656 Å, b = 11.525 Å, c = 6.658 Å and β = 109.51° (Kumar et al., Journal of Materials Chemistry A, 2021; COD 7246217). The relaxed volume is 10.2% larger. In the measured cell, the relaxed fractional coordinates put every atom within 0.14 Å of its measured place."], "notes_on_the_results": {"notes": ["Relaxed Cu₂SnS₃: space group Cc, 12 atoms in the primitive cell, 22.10 Å³ per atom, 4.28 g/cm³", "Neighbours: Cu1 has 4 S (1 at 2.36, 2 at 2.38 and 1 at 2.40 Å) [CuS₄ tetrahedron, angles 103 to 114°]. Cu2 has 4 S at 2.35 to 2.42 Å [CuS₄ tetrahedron, angles 107 to 114°]. Sn has 4 S at 2.49 to 2.60 Å [SnS₄ tetrahedron, angles 104 to 114°]. S1 has 2 Cu at 2.40 and 2.42 Å and 2 Sn at 2.59 and 2.60 Å. S2 has 3 Cu (1 at 2.36, 1 at 2.37 and 1 at 2.38 Å) and 1 Sn at 2.49 Å. S3 has 3 Cu (1 at 2.35, 1 at 2.36 and 1 at 2.38 Å) and 1 Sn at 2.50 Å. The shortest Cu–Sn distance is 3.83 Å and Cu–Cu 3.88 Å.", "Formation energy: −0.356 eV per atom, from fcc Cu (space group Fm-3m), grey Sn (space group Fd-3m) and orthorhombic S₈ (space group Fddd).", "Magnetism: no moments. No lower state came from starting with parallel spins.", "Band gap (BLYP): none, or under 0.05 eV, as the valence and conduction bands touch or nearly do. The density of states at the Fermi level, averaged over about 0.1 eV, is 0.07 per eV per atom."]}, "run_times": {"this_calculation": ["BLYP single point, 4 runs (12 atoms): from 10 s (5×5×5 k-mesh, light settings) to 18 s (5×5×5 k-mesh, spin-polarised, light settings) on 4 vCPUs (AMD EPYC), summing to 58 s.", "BLYP single point (12 atoms, 7×7×7 k-mesh): 17 s on 16 vCPUs (AMD EPYC).", "BLYP relaxation (12 atoms, 180 k-points, 8 steps): 68 s on 16 vCPUs (Intel Xeon).", "BLYP single point with band energies (12 atoms, 192 k-points, bands at 273 k-points): 20 s on 16 vCPUs (AMD EPYC).", "BLYP single point with band energies, 2 runs (12 atoms, 192 k-points): 20 s (bands at 27 k-points) and 23 s (bands at 42 k-points) on 4 vCPUs (AMD EPYC).", "Together these used 35 vCPU-minutes."]}}